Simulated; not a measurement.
{"step": "N–H + H′₂ → N–H′ + HH′", "site": "a dangling bond on N, backed by two Si", "place": "3.0 Å into the amorphous Si₃N₄ from interface 1, Si(001) under Si₃N₄", "stack": "Si₃N₄ on Si(001)", "series": ["the step X–H + H′₂ → X–H′ + HH′ (X is the site's own atom), at the dangling bonds in a stack of Si₃N₄ on Si(001)"], "model": "The clean cell has 253 atoms and is 11.5 × 11.5 Å in the plane. It repeats 19 Å of Si and 10 Å of amorphous Si₃N₄, with no vacuum. In the plane the Si has r²SCAN's lattice constant (a = 5.444 Å). The film is one small network of about 2.9 g/cm³, which stands in for the glass. 12% of its atoms are H, which its band edges and permittivity leave out. The channel's atoms with one, two and three bonds to N number 1, 6 and 2 at interface 1, and 2, 5 and 3 at interface 2. The cell has one twofold N atom and one fourfold N atom. The cell is one of 48 networks that were annealed by switching bonds under a model of springs, with 18 H atoms on chosen sorts of site. The learned potential PET-MAD relaxed the lowest, and r²SCAN chose among eight for a low energy, a clean gap, a small field in the channel and a usual density. The cell was aged until 47 anneals and pushes with PET-MAD proposed nothing that r²SCAN put 0.01 eV lower. r²SCAN then relaxed its atoms and its period. A real interface has many local structures, and this is only one.", "method": "Plane-wave PAW DFT in our DFT code, with waves that fade out about a cutoff of 510 eV and end at 561, the one k-point (¼, ¼, ¼) and 0.01 eV of Gaussian smearing. A model of springs sketched routes for this step, with its possible partners and the sides from which they meet. PET-MAD and another learned potential followed those, and proposed 2 routes. The meta-GGA r²SCAN took a single point at each one's top, and relaxed the ends of each, with all atoms free in a fixed lattice. It ran a climbing-image nudged elastic band of five inner images on 1 of them. The screened hybrid HSE06 then relaxed that route's ends and band again. The values in the double range-separated hybrid HISS are single points on HSE06's structures. The values in r²SCAN+rVV10 and the GGA RPBE are single points on r²SCAN's structures. The periodic images of each stage's fitted dipole are removed by this study's own model of layered dielectrics. Every functional's start, top and end were solved with a search for lower electronic states. This is one step at one site of one model, and another mechanism can be lower. The energies have no vibrations, tunnelling or temperature.", "known_errors": "Against 10 measured activation energies of H₂'s reaction with dangling bonds and of the H's loss, with zero-point terms, HSE06 was 0.35 eV off on average (16% of their size). That missed our marks, but beat predicting no change between like cases. The others' mean misses were: HISS 0.36 eV (17%), r²SCAN 0.39 eV (18%). At the Si and Ge of a channel, its barriers counted from H₂ in the gas were on average 0.33 eV too low (21%), and its energies to free an H atom 0.48 eV too high (18%). Some of the measured barriers count from H₂ dissolved in the oxide, which could move that first error by 0.1 eV (6%) either way. Those are all in Si, SiGe, SiC or SiO₂, and no other material's, passivant's or step's energy was checked. In 162 cases drawn at random, a wider search from another seed found a top over 0.1 eV lower in r²SCAN for 11, by up to 1.05 eV (65% of its barrier). In 124 cases, VASP's r²SCAN barrier on the same structures differed by 0.01 eV on average (0.9%).", "notes": ["In r²SCAN another route's end, with the products placed otherwise, lies 0.17 eV under this one's, so the barrier from there is that much higher."], "conventions": "The reaction energy is the end's less the start's. Each is this route's own local minimum, with the reactants or the products side by side, and their lowest form can lie well under it. Atoms keep their numbers in the clean stack, but for added ones and the site's own H, which follow those, and z runs across the layers. Each near atom is given in one periodic image, so a bond may cross the cell's edge. An IAO charge is an atom's charge in our DFT code's intrinsic atomic orbitals.", "bonds_in_HSE06": {"broken": ["N143–H254", "H255–H256"], "formed": ["N143–H255", "H254–H256"]}, "barrier_eV": {"HSE06": 2.05, "HISS": 2.2, "r²SCAN": 2.01, "r²SCAN+rVV10": 2.0, "RPBE": 2.01}, "reverse_barrier_eV": {"HSE06": 1.63, "HISS": 1.79, "r²SCAN": 1.61, "r²SCAN+rVV10": 1.6, "RPBE": 1.57}, "reaction_energy_eV": {"HSE06": 0.41, "HISS": 0.4, "r²SCAN": 0.4, "r²SCAN+rVV10": 0.4, "RPBE": 0.44}, "eV over the neutral passivated site alone and H₂ in the gas": {"start": {"HSE06": 0.36, "HISS": 0.32, "r²SCAN": 0.32, "r²SCAN+rVV10": 0.22, "RPBE": 0.63}, "top": {"HSE06": 2.41, "HISS": 2.51, "r²SCAN": 2.33, "r²SCAN+rVV10": 2.22, "RPBE": 2.64}, "end": {"HSE06": 0.77, "HISS": 0.72, "r²SCAN": 0.72, "r²SCAN+rVV10": 0.62, "RPBE": 1.07}}, "agreement_of_the_functionals": {"spread_of_the_barrier": "0.20 eV, or 10% of HSE06's barrier", "all_give_the_reaction_energy_one_sign": true}, "paths": {"HSE06": {"distance_along_it_angstrom": [0.0, 1.17, 3.33, 4.52, 5.94, 7.77, 9.97], "uncorrected_energy_eV": [0.0, 0.03, 0.42, 0.51, 0.5, 2.05, 0.41], "lengths_angstrom": {"N143–H254": [1.01, 1.01, 1.01, 1.01, 1.01, 2.09, 2.84], "N143–H255": [4.33, 3.8, 3.28, 3.22, 2.36, 1.3, 1.01], "H254–H256": [3.52, 3.7, 2.47, 1.75, 1.96, 1.3, 0.74], "H255–H256": [0.75, 0.74, 0.74, 0.73, 0.74, 0.98, 2.09]}}, "r²SCAN": {"distance_along_it_angstrom": [0.0, 1.02, 2.75, 4.65, 6.53, 8.35, 10.53], "uncorrected_energy_eV": [0.0, 0.03, 0.14, 0.41, 0.5, 2.01, 0.4], "lengths_angstrom": {"N143–H254": [1.01, 1.01, 1.01, 1.01, 1.01, 2.11, 2.85], "N143–H255": [4.34, 4.6, 3.97, 3.06, 2.36, 1.32, 1.01], "H254–H256": [3.46, 3.75, 2.8, 2.33, 1.96, 1.26, 0.74], "H255–H256": [0.74, 0.74, 0.74, 0.74, 0.74, 0.97, 2.12]}}}, "hydrogen's_vibrations_in_r²SCAN": {"moving_atoms_with_all_others_held": ["H254", "H255", "H256"], "harmonic_modes_per_cm": {"start": [181, 328, 429, 456, 620, 652, 981, 3402, 4337], "top": ["1043i", 496, 1041, 1163, 1258, 1388, 1599, 1800, 2382], "end": [292, 393, 458, 605, 646, 786, 998, 3417, 4441]}, "zero_point_energy_to_add_eV": {"barrier": {"H": -0.016, "D": -0.011}, "reverse_barrier": {"H": -0.056, "D": -0.04}, "reaction_energy": {"H": 0.04, "D": 0.029}}}, "rates": {"about": "Estimates as (kT/h) exp(−barrier/kT), with any zero-point term above, and with no entropy or tunnelling. They are for atoms that already lie as at that end, so the supply of a reactant isn't in them. A barrier under 0.15 eV has none, nor has a path with no top between its ends, or an end that is held or that lies over a dip. The isotope ratio is from the harmonic partition functions of the modes above. An error of 0.1 eV is a factor of 18 at 125 °C, and of 6 at 400 °C.", "forward at 125 °C": {"log10_per_second": {"HSE06": -12.8, "HISS": -14.7, "r²SCAN": -12.3, "r²SCAN+rVV10": -12.2, "RPBE": -12.3}, "spread_in_decades": 2.5, "rate_over_that_with_D_for_every_moving_H": 2.4}, "forward at 400 °C": {"log10_per_second": {"HSE06": -2.1, "HISS": -3.2, "r²SCAN": -1.8, "r²SCAN+rVV10": -1.7, "RPBE": -1.8}, "spread_in_decades": 1.5, "rate_over_that_with_D_for_every_moving_H": 2.3}, "reverse at 125 °C": {"log10_per_second": {"HSE06": -7.0, "HISS": -9.0, "r²SCAN": -6.8, "r²SCAN+rVV10": -6.6, "RPBE": -6.2}, "spread_in_decades": 2.8, "rate_over_that_with_D_for_every_moving_H": 3.0}, "reverse at 400 °C": {"log10_per_second": {"HSE06": 1.4, "HISS": 0.2, "r²SCAN": 1.5, "r²SCAN+rVV10": 1.6, "RPBE": 1.8}, "spread_in_decades": 1.6, "rate_over_that_with_D_for_every_moving_H": 2.6}}, "electrons_in_HSE06": {"gap of Si, eV": 1.13, "start": {"iao_charges": {"H254": 0.32, "H255": 0.01, "H256": 0.01, "N143": -1.05}}, "top": {"iao_charges": {"H254": 0.3, "H255": 0.18, "H256": -0.3, "N143": -1.13}, "localised orbitals over the valence edge of Si": [{"eV": -1.06, "spin": "both", "filling": 1.0, "largest_shares": {"N143": 0.19, "H256": 0.17, "N224": 0.05, "H255": 0.05}}]}, "end": {"iao_charges": {"H254": -0.02, "H255": 0.31, "H256": -0.01, "N143": -1.04}}}, "ends_in_HSE06": {"start": [{"atom": "H254", "bonds_angstrom": {"N143": 1.01}}, {"atom": "H255", "bonds_angstrom": {"H256": 0.747}}, {"atom": "H256", "bonds_angstrom": {"H255": 0.747}}, {"atom": "N143", "bonds_angstrom": {"H254": 1.01, "Si166": 1.701, "Si163": 1.727}, "bond_angles_degrees": [103.1, 115.8, 116.2]}], "end": [{"atom": "H254", "bonds_angstrom": {"H256": 0.739}}, {"atom": "H255", "bonds_angstrom": {"N143": 1.01}}, {"atom": "H256", "bonds_angstrom": {"H254": 0.739}}, {"atom": "N143", "bonds_angstrom": {"H255": 1.01, "Si166": 1.699, "Si163": 1.726}, "bond_angles_degrees": [102.7, 114.3, 115.0]}]}, "near_atoms_in_HSE06_angstrom": {"start": {"H256": [1.56, -0.45, -2.17], "H255": [1.26, -0.83, -2.74], "H254": [-0.4, -1.15, 0.66], "H128": [-0.53, -0.17, -2.05], "H150": [-0.79, 1.75, 0.1], "N143": [-1.15, -1.82, 0.72], "N234": [1.47, -1.88, 0.15], "N149": [-0.29, 2.32, 0.79], "N209": [2.38, 0.84, 0.03], "N127": [-1.3, 0.47, -2.2], "N231": [-2.78, 0.25, 0.24], "Si159": [1.44, 2.3, 0.65], "Si153": [2.67, -0.77, 0.74], "Si163": [-1.57, -2.63, -0.75], "Si166": [-2.64, -1.22, 1.27], "Si183": [-2.76, -0.09, -1.53], "N222": [-0.29, -2.62, -1.98], "Si161": [1.3, -2.87, -1.26], "Si193": [1.38, -3.33, 1.06], "Si118": [2.91, 1.81, -1.33], "N245": [-2.92, -1.82, -1.5], "N232": [-2.7, -0.98, 2.98], "N212": [2.89, -2.97, -2.05], "N224": [-1.83, -4.22, -0.23], "N230": [-3.84, -2.54, 0.87], "Si116": [2.83, 1.46, -3.66], "Si107": [0.86, 0.99, -4.8]}, "top, those over 0.1 Å from the start": {"H256": [0.0, 0.0, 0.0], "H255": [-0.56, -0.72, 0.36], "H254": [0.72, -1.08, 0.08], "H128": [-0.56, 0.36, -1.55], "H150": [-0.8, 1.6, 0.38], "N234": [1.52, -1.79, 0.11], "Si153": [2.82, -0.71, 0.78]}, "end, those over 0.1 Å from the start": {"H256": [-0.12, 0.3, -0.84], "H255": [-0.42, -1.14, 0.64], "H254": [0.51, 0.1, -0.53], "H128": [-0.77, -0.42, -2.48], "H150": [-0.8, 1.71, 0.24], "N209": [2.46, 0.86, 0.09], "N127": [-1.42, 0.35, -2.42]}}, "run_times": ["r²SCAN relaxation in our DFT code (253 atoms): 48 s on 16 vCPUs (AMD EPYC).", "r²SCAN single point with a search for lower states in our DFT code, 4 runs (253 to 255 atoms): 81 to 117 s each on 16 vCPUs (AMD EPYC).", "sketches of the reaction's routes from a model of springs: 4 s on 2 vCPUs (Intel Xeon).", "searches for saddles and their ends with a learned potential, and not DFT (255 atoms): 80 s on one shared H100.", "r²SCAN single point in our DFT code, 2 runs (255 atoms): 49 to 65 s each on 16 vCPUs (Intel Xeon).", "r²SCAN relaxation of a reaction's end in our DFT code, 4 runs (255 atoms): 90 to 242 s each on 16 vCPUs (AMD EPYC, Intel Xeon).", "search of the reaction's routes with the learned potential PET-MAD (255 atoms): 1,546 s on 16 vCPUs (AMD EPYC).", "r²SCAN elastic band in our DFT code (255 atoms): 2,056 s on 16 vCPUs (Intel Xeon).", "HSE06 relaxation in our DFT code (253 atoms): 280 s on 16 vCPUs (AMD EPYC).", "HSE06 single point with a search for lower states in our DFT code (253 atoms): 389 s on 32 vCPUs (AMD EPYC).", "HSE06 relaxation of a reaction's end in our DFT code, 2 runs (255 atoms): 338 to 393 s each on 16 vCPUs (AMD EPYC, Intel Xeon).", "HSE06 elastic band in our DFT code (255 atoms): 4,985 s on 32 vCPUs (Intel Xeon).", "HSE06 single point with a search for lower states in our DFT code, 3 runs (255 atoms): 30 to 36 s each on one H100.", "HISS single point with a search for lower states in our DFT code, 3 runs (255 atoms): 46 to 64 s each on one H100.", "HISS single point with a search for lower states in our DFT code (253 atoms): 376 s on 32 vCPUs (AMD EPYC).", "RPBE single point with a search for lower states in our DFT code, 4 runs (253 to 255 atoms): 78 to 147 s each on 16 vCPUs (AMD EPYC, Intel Xeon).", "r²SCAN+rVV10 single point with a search for lower states in our DFT code, 4 runs (253 to 255 atoms): 102 to 164 s each on 16 vCPUs (AMD EPYC, Intel Xeon).", "r²SCAN displacements of hydrogen in our DFT code, 3 runs (255 atoms): 400 to 619 s each on 16 vCPUs (AMD EPYC, AMD EPYC 9755, Intel Xeon 6975P-C)."]}